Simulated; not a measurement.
{"formula": "MnGa2Se2S2", "space_group": "P1", "property": "surface energy and band edges", "of": {"face": "(1 -1 0)", "terminations": ["GaSeS, with Mn at 0.10 Å beneath it as cut", "GaS, with Se at 0.14 Å beneath it as cut"]}, "method": {"name": "r²SCAN on a slab", "program": "dft"}, "notes": ["The cut breaks 4.8 Ga–S (2.29 to 2.30 Å) and 2.4 Mn–Se (2.55 Å) bonds per nm², for the two new faces together.", "The slab's two sides differ, so its energy and stress are their means, and any pair of numbers is in the order of the terminations.", "The slab is bare and stoichiometric. A learned potential (PET-OMat) chose its cut.", "The remaining notes are on the crystal's structure and ground state.", "r²SCAN can choose the wrong magnetic order, or give one to a crystal that really has none."], "caution": "Some of these results are doubtful; see the notes after them.", "values": {"mean_surface_energy_J_per_m2": null, "ionisation_energy_eV": null, "electron_affinity_eV": null}, "structure": {"cell": {"a": 5.564, "b": 5.599, "c": 6.543, "alpha": 114.47, "beta": 114.74, "gamma": 90.1}, "sites": [["Mn", "1a", 0, 0, 0], ["Ga", "1a", 0.259, 0.7622, 0.4985], ["Ga", "1a", 0.4981, 0.5199, 0.9971], ["Se", "1a", 0.1149, 0.1455, 0.726], ["Se", "1a", 0.8683, 0.4003, 0.2699], ["S", "1a", 0.387, 0.8766, 0.2546], ["S", "1a", 0.6096, 0.6309, 0.7425]], "relaxed_in": "r²SCAN", "starting_structure": "a calculated one from the Open Quantum Materials Database", "slab": {"atoms": 70, "thickness_A": 19.7, "surface_cell": {"a": 6.54, "b": 13.04, "gamma": 77.8}}}, "ground_state": {"method": "r²SCAN", "program": "dft", "energy_above_hull_meV_per_atom": 5, "magnetic_order": "antiferromagnetic"}, "notes_on_the_results": {"notes": ["As cut, the slab has an electric field inside, from a polar cut or from charge that passes between its sides, and it wasn't relaxed. Another termination of this face needn't have one. Such a field tilts a slab's levels, and makes its energy depend on its thickness. So its figures are unreliable, and none is given as a value.", "The remaining notes are on the crystal's structure and ground state.", "Without a U, the gap in r²SCAN of a compound with moments on an open d shell can be several times too narrow."], "on_the_method": {"known_error": "None applies, since it gives no value."}}, "run_times": {"this_property": ["The learned potential PET-OMat, first guess at the structure, which DFT may not use (14 atoms): 7 s on 4 vCPUs (Intel Xeon).", "The learned potential PET-OMat, screening and relaxations of candidate slabs, 6 runs (at most 96 atoms): from 46 s (1 face) to 5.8 min (14 faces) on 16 vCPUs (AMD EPYC), summing to 15 min.", "r²SCAN single point, 32 runs (spin-polarised): from 12 s (14 atoms, 40 k-points) to 15 min (70 atoms, 54 k-points, cell with vacuum) on 16 vCPUs (Intel Xeon), summing to 2.4 h.", "r²SCAN single point with band energies (14 atoms, 24 k-points, bands at 1 k-point, spin-polarised): 30 s on 4 vCPUs (Intel Xeon).", "HSE06 single point with band energies (14 atoms, 24 k-points, bands at 5 k-points, spin-polarised): 74 s on 16 vCPUs (Intel Xeon).", "Together these used 43 vCPU-hours.", "These runs were for 10 cuts of its faces together."]}}